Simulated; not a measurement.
{"formula": "Sn4Se3S", "space_group": "Pm", "property": "electric field gradients and quadrupole couplings", "method": {"name": "r²SCAN+rVV10", "program": "dft", "known_error": "In our tests on 74 crystals, 83 quadrupole couplings of various elements lay typically 10% from the measured ones, and within 25% four times in five, though small ones can be far off."}, "notes": ["The gradients are for atoms at rest. Vzz is the tensor's principal value of largest size. A coupling is the size of eQVzz/h, for the isotope's tabulated quadrupole moment Q (Stone, IAEA, INDC(NDS)-0833, 2021). A site's number counts its element's sites in the structure's order.", "Spin–orbit coupling is left out, which can move the gradients at and beside Sn. In our tests it moved some heavy elements' by next to nothing, and Bi's in Bi₂Se₃ by over half."], "caution": "The crystal's structure or ground state is in some doubt; see the notes after the results.", "values": {"sites": {"Sn1": {"Vzz_1e21_V_per_m2": -12.1, "asymmetry": 0.28}, "Sn2": {"Vzz_1e21_V_per_m2": -10.9, "asymmetry": 0.45}, "Sn3": {"Vzz_1e21_V_per_m2": -12.0, "asymmetry": 0.26}, "Sn4": {"Vzz_1e21_V_per_m2": -12.1, "asymmetry": 0.35}, "Se1": {"Vzz_1e21_V_per_m2": -6.48, "asymmetry": 0.08}, "Se2": {"Vzz_1e21_V_per_m2": -7.61, "asymmetry": 0.24}, "Se3": {"Vzz_1e21_V_per_m2": -7.3, "asymmetry": 0.16}, "S": {"Vzz_1e21_V_per_m2": -4.69, "asymmetry": 0.25, "Vzz_axis": "at 60° to its shortest bond (to Sn)", "isotope": "33S", "quadrupole_coupling_size_MHz": 7.87, "highest_NQR_line_MHz": 3.97}}}, "structure": {"cell": {"a": 4.559, "b": 4.079, "c": 11.425, "beta": 90.15}, "sites": [["Sn", "1a", 0, 0, 0], ["Sn", "1a", 0.2405, 0, 0.502], ["Sn", "1b", 0.4662, 0.5, 0.2595], ["Sn", "1b", 0.7451, 0.5, 0.7711], ["Se", "1a", 0.3438, 0, 0.7416], ["Se", "1a", 0.8715, 0, 0.2362], ["Se", "1b", 0.8398, 0.5, 0.5332], ["S", "1b", 0.3674, 0.5, 0.0335]], "relaxed_in": "r²SCAN+rVV10", "starting_structure": "a calculated one from the Open Quantum Materials Database"}, "ground_state": {"method": "r²SCAN+rVV10", "program": "dft", "energy_above_hull_meV_per_atom": 3, "magnetic_order": "none"}, "notes_on_the_results": {"notes": ["By Löwdin's projections, S's p orbital along the axis of Vzz holds 1.64 electrons, and the two across it 1.49 each on average. These counts move charge from anions to cations, so they compare only between sites with like neighbours, and to about 0.03 electron. In our tests an imbalance of under 0.2 electron followed the gradient poorly.", "The remaining notes are on the crystal's structure and ground state.", "At its size, the gap in r²SCAN+rVV10 is typically 20 to 40% too narrow, by our tests, and can be under half the real one."]}, "run_times": {"this_property": ["r²SCAN+rVV10 single point with electric field gradients (8 atoms, 192 k-points): 27 s on 4 vCPUs (AMD EPYC).", "r²SCAN+rVV10 single point (8 atoms, 192 k-points): 34 s on 4 vCPUs (AMD EPYC).", "Together these used 4.1 vCPU-minutes."]}}